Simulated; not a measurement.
{"property": "binding of a point defect to a dislocation", "host": "BAs", "host_structure": "zinc-blende", "dislocation": "30° Shockley partial", "burgers_vector": "1/6⟨112⟩, 1.95 Å long", "line": "⟨110⟩", "glide_plane": "{111}", "core": "B core", "form": "glide set, with its core atoms paired along the line", "defect": "Au in place of B", "series": ["Substitutes for B, and its vacancy, at the 30° Shockley partial (B core) in BAs, by defect", "Au in place of B at the dislocations of BAs, by dislocation"], "definition": "The defect's energy in the perfect crystal less that at its best place found at the core, each over the same cell without it, so that a positive value means attraction. The defect is defined by the atoms added and removed, and may take any shape. The main value has the Fermi level at the middle of each method's own gap, and on each side the charge that HSE06 makes stable there, among those found. The cores' own bands keep their filling.", "cell": "A periodic cell of 576 atoms, 13.5 Å long along the line, has two straight dislocations of opposite sign, joined by a ribbon of intrinsic stacking fault. Each lies 16 Å from the nearest other, and the cell was strained to cancel its mean stress, except along the line. The two cores are chemically unlike, and can carry opposite charges, which shifts each one's electrostatic potential. One dislocation takes the defect.", "method": "Plane-wave PAW DFT in our DFT code, at 0 K, with no vibrations or spin–orbit coupling. Every run has a cutoff of 330 eV (the middle of its fade, and below the program's default for many elements), with our DFT code's larger frozen core for As, and Gaussian smearing of 0.01 eV. r²SCAN relaxed the structures, at its own lattice. The values in HSE06 and a dielectric-dependent r²SCAN hybrid (10.7% exact exchange, which is 1/ε∞ in r²SCAN) are single points on those. Each supercell's energy follows our DFT code's search for lower electronic states, magnetic ones included. The reference is a perfect supercell of 576 atoms with the same length along the line. Forces are under 0.02 eV/Å, at the k-point (¼, ¼, ¼). Charged cells have Kumagai and Oba's correction, with r²SCAN's static permittivity (a mean of 9.4), and the two cells are aligned by the potential at the atoms farthest from the cores. A charge counts only where our own test finds its carriers bound to the defect, and not spread through the cell or along a core. A carrier that only a hybrid's own relaxation would trap is missed.", "search": "At the core the learned potential PET-MAD made 62 relaxations, from unlike sites and from random leaps. At each charge of the main search another learned potential relaxed 42 starts. DFT relaxed 20 structures: the lowest of those and some sites picked for their strain or bonding, and at other charges its own lowest and some with a bond opened. The perfect crystal was searched likewise, with 9 in DFT.", "known_errors": "This kind of calculation missed its small check against measurements. In Si, r²SCAN binds neutral O 44% and neutral B 90% more strongly than measured, and neutral Au 53% more weakly, though measurements average over sites. A weaker check of sites, mostly against images of nitride alloys, passed with 9 of 10: in eight cases in GaN, AlN and diamond (four from one experiment) r²SCAN puts the solute on the observed side of the core, as its size alone would, and in GaN it picks the dislocation that gathers more Al, but not the one that gathers more Mg. Binding energies in other hosts, and the charge levels, are unchecked. In 15 repeats, a cell with 1.8 times the atoms changed r²SCAN's binding by 0.025 eV (3%) on average, and by up to 0.08 eV (20%) for a charged dopant in GaAs. In 5, a longer line changed it by 0.016 eV (1%) on average. In 29 random cases, two searches from different seeds, one twice as wide and neither with exchanges of atoms, gave main values within 0.05 eV in 25. For a vacancy and an interstitial in SiC they differed by 0.6 and 0.7 eV (19 and 66%). In 6 cases the energy at some charge differed by over 0.1 eV, so the other charges and the levels are less sure. On 67 bindings in 14 semiconductors, r²SCAN in VASP differed by 0.024 eV (2%) on average, and at most by 0.18 eV (43%), for Cu in InP. That leaves out five in which VASP ended in another spin state, and those in which it gave no value. In 58 tests of r²SCAN, PBEsol and RPBE on small cells, these settings gave forces within 0.5% of those at 600 eV with the default cores.", "doubts": ["Some of these results are doubtful; see the notes after them."], "charge": {"at_the_core": 0, "in_the_perfect_crystal": -1}, "binding_energy_eV": {"r²SCAN": 1.82, "HSE06": 1.86, "dielectric-dependent r²SCAN hybrid": 1.82}, "agreement": "All find attraction. They span 0.04 eV, or 2% of their mean size.", "by_charge": {"+2": {"r²SCAN at the core": "4 As at 2.40–2.41 Å, 0.0 μB, but not stable while the clean core is neutral, so the core itself may hold these carriers", "r²SCAN in the perfect crystal": "4 As at 2.36–2.40 Å, 0.0 μB, and metastable, as freeing carriers to a band gains 0.13 eV"}, "+1": {"r²SCAN at the core": "4 As at 2.40–2.41 Å, 1.0 μB", "r²SCAN in the perfect crystal": "4 As at 2.35–2.40 Å, 1.0 μB", "binding_eV": {"r²SCAN": 1.98, "HSE06": 2.08}}, "0": {"r²SCAN at the core": "4 As at 2.38–2.41 Å, 0.0 μB", "r²SCAN in the perfect crystal": "4 As at 2.36–2.37 Å, 0.0 μB", "binding_eV": {"r²SCAN": 1.99, "HSE06": 2.08}}, "−1": {"r²SCAN at the core": "changes the other dislocation's bonds, probably by passing carriers to it", "r²SCAN in the perfect crystal": "4 As at 2.35–2.39 Å, 1.0 μB"}, "−2": {"r²SCAN at the core": "changes the other dislocation's bonds, probably by passing carriers to it", "r²SCAN in the perfect crystal": "4 As at 2.35 Å, 0.0 μB"}}, "charge_levels": {"about": "Transitions between the charges that count, in eV above the perfect crystal's valence edge, so with no shallow, hydrogen-like ones. HSE06 has only the charges that r²SCAN makes stable, or nearly so, in or near its gap, at the core or in the crystal. The core's are given only within the window in which the clean core stays neutral, as judged by the clean array's bands and by opening a bond to trap two carriers.", "r²SCAN": {"crystal's_gap": 1.4, "in_the_perfect_crystal": {"+1/0": 0.11, "0/−1": 0.53, "−1/−2": 1.12}, "window": [0.11, 0.7], "at_the_core": "none found", "binding_eV_with_the_Fermi_level_at_the_window's_ends": [1.99, 1.82]}, "HSE06": {"crystal's_gap": 1.84, "in_the_perfect_crystal": {"+1/0": 0.21, "0/−1": 0.7, "−1/−2": 1.36}, "window": [0.12, 1.16], "at_the_core": {"+1/0": 0.21}, "binding_eV_with_the_Fermi_level_at_the_window's_ends": [2.08, 1.62]}}, "by_place": {"about": "r²SCAN's binding at each unlike place that it relaxed, with the charge 0 there and in the perfect crystal.", "columns": ["x from the core's middle (Å)", "y", "the clean site's volume (% over the crystal's)", "nearest atoms", "binding (eV)"], "rows": [[1.6, -2.4, 6.6, "4 As at 2.38–2.41 Å", 1.99], [1.6, -2.5, 5.1, "4 As at 2.37–2.40 Å", 1.69], [0.4, 0.3, -7.4, "2 B + 4 As at 2.17–2.69 Å", 1.43], [-0.1, 0.3, -8.0, "2 B + 3 As at 2.15–2.55 Å", 1.3], [-8.7, 8.5, 0.0, "4 As at 2.36–2.37 Å", 0.1, "between the dislocations"]]}, "structures_in_r²SCAN": {"about": "Of the main states. Atoms are given in Å from the guest, with z along the line, and at the core y normal to {111}. The crystal's nearest neighbours are 2.07 Å apart. A Löwdin charge depends on its basis, and suits only a comparison of the two places.", "clean_core": {"period_ang": 6.77, "in_6.77_ang_of_line": {"rings_of_3_4_5_or_7_atoms": {"5": 3}, "atoms_without_their_four_usual_neighbours": {"B bonded to 3 As and 1 B": 2}}, "shortest_and_longest_bonds_ang": {"B–As": [2.0, 2.19], "B–B": [1.82, 1.82]}, "least_and_greatest_bond_angle_deg": [87, 130]}, "at_the_core": {"ang_from_the_core's_middle": 2.9, "side": "away from the extra half-plane (stretched)", "clean_site's_Voronoi_volume_percent_over_the_crystal's": 6.6, "clean_site's_neighbours": {"As": 4}, "electron's_potential_energy_at_the_clean_site_over_the_far_atoms'_eV": -0.07, "nearest_atoms": "4 As at 2.38–2.41 Å", "ang_off_its_site": 0.07, "host_atoms_that_moved_over_0.3_bonds": 0, "Lowdin_charge_e": 0.71, "moment_added_to_the_cell_muB": 0.0, "atoms": ["Au 0.00 0.00 0.00", "As 0.18 2.28 0.64", "As 1.14 -0.97 -1.85", "As 1.28 -0.74 1.87", "As -2.25 -0.69 -0.50", "B 1.18 2.71 -1.23", "B -3.08 0.00 1.23", "B 0.08 -0.09 -3.39", "B 1.05 -2.82 1.62", "B 0.13 -0.01 3.42", "B -2.02 -2.78 -0.33", "B 3.06 -0.13 -1.59", "As -1.92 -0.67 3.01", "As 0.32 1.99 -3.03", "B 1.04 -2.97 -1.82", "B 3.19 -0.08 1.86", "B -1.53 3.02 1.51"]}, "in_the_perfect_crystal": {"nearest_atoms": "4 As at 2.35–2.39 Å", "ang_off_its_site": 0.1, "host_atoms_that_moved_over_0.3_bonds": 0, "Lowdin_charge_e": 0.7, "moment_added_to_the_cell_muB": 1.0, "guest's_Hirshfeld_moment_muB": 0.22, "charge_correction_eV": 0.1, "atoms": ["Au 0.00 0.00 0.00", "As -2.19 -0.85 -0.10", "As 0.07 2.35 -0.11", "As 1.21 -0.86 1.82", "As 1.16 -0.82 -1.93", "B 0.08 -0.06 3.34", "B -0.93 2.79 1.63", "B -2.94 -0.06 1.63", "B 0.06 -0.04 -3.47", "B -2.97 -0.05 -1.80", "B -0.94 2.82 -1.80", "B 2.05 2.82 -0.07", "B -1.97 -2.87 -0.07", "B 3.07 -0.06 1.68", "B 1.08 -2.87 1.68", "B 1.05 -2.84 -1.78", "B 3.03 -0.04 -1.78"]}}, "notes_on_the_results": {"doubts": ["In r²SCAN the clean cell would itself take up charge at that Fermi level, so the neutral line isn't the true reference there."]}, "run_times": ["r²SCAN relaxation of the host alone in the dipole's cell, with a search for lower electronic states, in our DFT code (576 atoms): 33 s on one H100.", "a search of a defect's sites and shapes, with the learned potential PET-MAD, 2 runs (576 atoms): 396 to 473 s each on 16 vCPUs (AMD EPYC).", "r²SCAN relaxation of the defect in the dipole's cell, with a search for lower electronic states, in our DFT code, 20 runs (576 atoms): 27 to 60 s each on one H100.", "relaxations with a learned potential, and not DFT, 10 runs (576 atoms): 4 to 10 s each on one shared H100.", "HSE06 single point of the defect in the dipole's cell, with a search for lower electronic states, in our DFT code, 3 runs (576 atoms): 39 to 44 s each on one H100.", "HSE06 single point of the host alone in the dipole's cell, with a search for lower electronic states, in our DFT code (576 atoms): 39 s on one H100.", "r²SCAN relaxation of carriers that the clean core traps, in the dipole's cell, with a search for lower electronic states, in our DFT code, 2 runs (576 atoms): 32 to 42 s each on one H100.", "dielectric-dependent r²SCAN hybrid single point of the defect in the dipole's cell, with a search for lower electronic states, in our DFT code (576 atoms): 49 s on one H100.", "dielectric-dependent r²SCAN hybrid single point of the host alone in the dipole's cell, with a search for lower electronic states, in our DFT code (576 atoms): 48 s on one H100.", "r²SCAN relaxation of the host alone in the perfect supercell, with a search for lower electronic states, in our DFT code (576 atoms): 20 s on one H100.", "r²SCAN relaxation of the defect in the perfect supercell, with a search for lower electronic states, in our DFT code, 9 runs (576 atoms): 27 to 77 s each on one H100.", "HSE06 single point of the defect in the perfect supercell, with a search for lower electronic states, in our DFT code, 5 runs (576 atoms): 40 to 103 s each on one H100.", "HSE06 single point of the host alone in the perfect supercell, with a search for lower electronic states, in our DFT code (576 atoms): 38 s on one H100.", "dielectric-dependent r²SCAN hybrid single point of the defect in the perfect supercell, with a search for lower electronic states, in our DFT code (576 atoms): 65 s on one H100.", "dielectric-dependent r²SCAN hybrid single point of the host alone in the perfect supercell, with a search for lower electronic states, in our DFT code (576 atoms): 47 s on one H100."]}